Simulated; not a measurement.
{"formula": "Ca2MgBiN", "space_group": "P4/mmm", "property": "relaxed structure and formation energy", "method": {"name": "r²SCAN", "program": "our DFT code", "known_error": "On compounds other than oxides and halides in our tests, it missed measured formation enthalpies by 0.06 eV per atom and volumes by 1.6% on average. Its competing phases and elements may have used one too. Put on one zero, their energies agreed within 0.13 meV per atom in nine of ten, but about one magnetic run in fifty ended in another state."}, "notes": ["A learned potential took the relaxation's first steps, and DFT finished it. No distortion of lower symmetry was looked for, except any that an order of spins or orbitals brings, so the crystal may be unstable against one.", "The hull is built from a list of measured and predicted phases of these elements, in the same method. Most of those were relaxed by a learned potential and then loosely by DFT, which in a few left the potential's cell as it was.", "Without spin–orbit coupling, which lowers free atoms of Tl, Pb, Bi and Po, the cohesive energy is too high.", "The formation energy is relative to fcc Ca, hcp Mg, rhombohedral Bi and N₂ molecules.", "Our list of phases has no other structure of this formula, so none was compared."], "caution": "Some of these results are doubtful; see the notes after them.", "values": {"formation_energy_eV_per_atom": -1.022, "energy_above_hull_meV_per_atom": 43, "cohesive_energy_eV_per_atom": 3.61, "band_gap_eV": 0.0, "states_at_fermi_level_per_eV_per_atom": 0.013, "unenhanced_sommerfeld_coefficient_mJ_per_K2_per_mol_of_atoms": 0.03, "density_g_per_cm3": 5.12, "volume_Å3_per_atom": 21.23, "magnetic_order": "none", "formation_energy_with_spin_orbit_eV_per_atom": -1.008, "band_gap_with_spin_orbit_eV": 0.0, "states_at_fermi_level_with_spin_orbit_per_eV_per_atom": 0.015, "dimensions_of_bonding": 3, "is_polar": false, "nearest_neighbours_Å": {"Mg–N": 2.18, "Ca–N": 2.47, "Ca–Bi": 3.29}, "neighbours": {"Ca": "2 N at 2.47 Å (180° apart), 4 Mg at 3.29 Å and 4 Bi at 3.29 Å", "Mg": "2 N at 2.18 Å (180° apart), 8 Ca at 3.29 Å and 4 Bi at 3.49 Å", "Bi": "8 Ca at 3.29 Å and 4 Mg at 3.49 Å [cuboctahedron]", "N": "2 Mg at 2.18 Å (180° apart) and 4 Ca at 2.47 Å [NMg₂Ca₄ octahedron]"}, "shortest_distances_of_other_pairs_Å": {"Ca–Ca": 3.49}, "lowest_mixture_of_other_formulas": [{"formula": "Ca3Bi2", "space_group": "Pnma", "share_of_atoms": 0.333, "formation_energy_eV_per_atom": -1.056, "structure_is_from": "our own calculations"}, {"formula": "Mg3N2", "space_group": "Ia-3", "share_of_atoms": 0.333, "formation_energy_eV_per_atom": -0.922, "structure_is_from": "the Materials Project"}, {"formula": "Ca3BiN", "space_group": "Pm-3m", "share_of_atoms": 0.333, "formation_energy_eV_per_atom": -1.217, "structure_is_from": "the Materials Project"}], "energy_above_that_mixture_meV_per_atom": 43}, "structure": {"cell": {"a": 4.936, "c": 4.358}, "sites": [["Ca", "2e", 0, 0.5, 0.5], ["Mg", "1a", 0, 0, 0], ["Bi", "1c", 0.5, 0.5, 0], ["N", "1b", 0, 0, 0.5]], "relaxed_in": "r²SCAN", "before_relaxation": {"source": "a calculated one from the Alexandria database", "space_group": "P4/mmm", "cell": {"a": 4.971, "c": 4.393}, "sites": [["Ca", "2e", 0, 0.5, 0.5], ["Mg", "1a", 0, 0, 0], ["Bi", "1c", 0.5, 0.5, 0], ["N", "1b", 0, 0, 0.5]]}}, "notes_on_the_results": {"notes": ["The values with spin–orbit coupling rest on a further run, with no atom moved. All the others leave it out. In our tests on six compounds, our DFT code and VASP differed by 0.01 eV per atom on average in the coupling's effect on the formation energy. The coupling's change in the states at the Fermi level is only rough, above all near a band's edge, since its tetrahedra aren't corrected for the bands' curvature. The states vary steeply with energy near the Fermi level, so their average can be far from the density at that level itself.", "The states at the Fermi level are averaged over about 0.1 eV. The mesh of k-points doesn't resolve so few, so they and the Sommerfeld coefficient are only rough.", "No moments survive from a start with parallel spins.", "It has no gap, as the valence and conduction bands overlap, by at least 0.32 eV.", "With spin–orbit coupling it has no gap, as the valence and conduction bands overlap by at least 0.19 eV. Without it there is none, as they overlap by at least 0.32 eV. The two overlaps come from different k-points, so a change in them needn't all be the coupling's.", "Its bands, in r²SCAN, touch or overlap only slightly, and that functional can close a real gap."]}, "run_times": {"relaxation_and_ground_state": ["The learned potential PET-MAD, first guess at the structure, which DFT may not use (5 atoms): 13 s on 4 vCPUs (Intel Xeon).", "Our DFT code, r²SCAN single point, 2 runs (5 atoms): 10 s (96 k-points, spin-polarised) and 10 s (360 k-points) on 4 vCPUs (AMD EPYC).", "Our DFT code, r²SCAN relaxation (5 atoms, 180 k-points, 4 steps): 7 s on 4 vCPUs (AMD EPYC).", "Our DFT code, r²SCAN single point with band energies, 3 runs (5 atoms, 200 k-points): from 7 s (bands at 6 k-points) to 16 s (bands at 116 k-points) on 4 vCPUs (AMD EPYC), summing to 33 s.", "Our DFT code, r²SCAN single point with band energies (5 atoms, 200 k-points, bands at 632 k-points): 8 s on 16 vCPUs (AMD EPYC).", "Our DFT code, r²SCAN single point with density of states (5 atoms, 250 k-points, 2,000-point k-mesh for the density of states): 13 s on 4 vCPUs (AMD EPYC).", "Our DFT code, r²SCAN+SOC single point with density of states (5 atoms, 250 k-points, 2,000-point k-mesh for the density of states): 24 s on 16 vCPUs (AMD EPYC).", "Our DFT code, r²SCAN+SOC single point with band energies (5 atoms, 250 k-points, bands at 13 k-points): 12 s on 4 vCPUs (AMD EPYC).", "Together these used 15 vCPU-minutes."]}}